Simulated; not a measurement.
{"film": "amorphous In–Hf–Zn oxide (In:Hf:Zn = 3:1:2)", "defect": "one added H", "series": "Added H atoms in amorphous In–Hf–Zn oxide (In:Hf:Zn = 3:1:2), from site to site", "method": "Plane-wave PAW DFT in our DFT code, at the one k-point (¼, ¼, ¼) and at the film's own fixed lattice. r²SCAN found the structures, with the middle of a smooth cutoff at 330 eV in the searches and then at 540 eV. HSE06, DD-PBE0 and HISS are single points at those structures, at 510 eV. DD-PBE0 has 1/ε∞ = 0.251 of exact exchange, by the film's calculated ε∞, and HISS is a double range-separated hybrid. An even number of electrons was relaxed without spin, and then tested for a lower magnetic state in r²SCAN, but in the hybrids only at saddles with a narrow gap. \"HSE06, relaxed\" is no single point, but has each structure converged again in HSE06. At each charge DFT relaxed starting structures about the site, and for a full shell that stayed there a learned potential proposed more. The lowest form at the site was taken, which needn't be the lowest in the cell. Where hops were searched, it then settled, step by step, into any lower minimum that it reaches with its electrons kept, either over less than 0.2 eV or, if that minimum is no hop away, by a way no higher than its lowest hop. Values are for the settled form unless they say otherwise. H was searched throughout one sphere, of radius 3.5 Å about an O, so its forms lie at different places. At +1 it's a hydroxyl. At −1 it was searched as H⁻ on metal, and separately as a hydroxyl beside two electrons that metals trap within 4.2 Å of the H, and a level takes the lower of those in each method unless it says otherwise. That second search mostly began by drawing two metals together as the O between them made way, or by making room for a lone pair on any Sn, Sb or Ge. It had no learned potential, hops or settling, so how fast its form arises is unknown, and charge 0 wasn't started from it. A formation energy has the Fermi level at the conduction edge, counts O from ½O₂ and H from ½H₂ at rest, and has Kumagai and Oba's correction for a charge's images. A level (q/q′) is the Fermi level at which those charges tie. Levels are counted from the same method's conduction edge in the perfect cell, with its atoms at rest, so a negative one is in the gap and a positive one in the band. That edge is at Γ, from a 2×2×2 mesh. Electrons that spread over more than a quarter of the atoms are the band's, and give no value. Atoms' shares and charges, lengths and harmonic wavenumbers are r²SCAN's. A free energy adds the ideal gas and three modes for each atom that comes or goes, and no other change in the film's vibrations or edges. To see whether the glass itself had relaxed, each full shell's form was undone, with any missing O put back in the best of up to 25 holes. A form one hop away wasn't, and may include such a gain. It's the end of one of the lowest few hops, and others may end lower. A metal counts as bonded to O and to H within 2.65 and 2.45 Å for In, 2.75 and 2.45 Å for Hf and 2.5 and 2.25 Å for Zn. A bond to O is broken or made if it passes that by 0.15 Å on both sides. Coordinates are in Å from the O, the vacant site, the H or the middle of two H.", "film's_making": "The film is modelled by 6 cubic and periodic cells of 145 atoms, with no surface and no hydrogen of their own. They're fully oxidised (In at +3, Hf at +4, Zn at +2), so no cation dopes them, and they have no carriers. A learned potential cooled each from a melt, at 30 K/ps from 1,900 to 700 K, at no pressure. Its cations began mixed at random, and cells so small can't show whether they would separate. 1 more of this film's cells was dropped for beginning to crystallise. r²SCAN relaxed the cells to zero pressure, though a cube keeps a shear stress, mostly of 1 to 2 GPa, and aged them: it put a vacancy (neutral, and +2) or a proton at each O, or a hydride beside each metal atom, relaxed, undid that and relaxed again, and kept forms that were over 0.04 eV lower with no O–O or metal–metal bond. A wider search can still find lower ones. A sputtered or ALD film isn't made so, and its structure may differ.", "known_errors": "A random sample of defects was repeated, across some tens of amorphous oxides of In or Sn with various other cations. At the same structures, 34 r²SCAN levels differed in VASP by 0.03 eV, and 70 formation energies by 0.05 (root mean squares; 2 and 4% of the gap). From each method's conduction edge, 136 levels lay on average 0.53 eV higher in r²SCAN than in the RPA with G₀W₀'s edge, and 0.38 higher in HSE06 (20 and 14% of G₀W₀'s gap). DD-PBE0's and HISS's differed from the RPA's by 2 and 4% of it (root mean squares), though their gaps are 19 and 23% wider. None of those was a one-electron level, or that of a hydroxyl's own search. At 16 sites in ten oxides with other cations than In, Ga and Zn, about 50% more starts were added to r²SCAN's search for a hydroxyl at −1. Fourteen kept their energy within 0.05 eV. One came out 0.09 eV higher, and one 0.74 lower, which lowers its level by about a third of r²SCAN's gap. The following tests are of the same methods in amorphous In–Ga–Zn oxides. At 34 sites r²SCAN's search was repeated with twice the effort and another seed. Of their 60 forms, 49 kept their energy within 0.05 eV. Seven came out lower, by up to 0.4 eV (about 30% of r²SCAN's gap), and four higher, by up to 0.75. Forms in five compositions were relaxed again in cells eight times as large, in r²SCAN at the lower cutoff and with no new search. Some bare vacancies then gave their electrons to the band, and fell by 0.4 to 1.5 eV (30% of r²SCAN's gap or more), so the small cell can hold forms that a film wouldn't. They were all three neutral ones whose filled level lay within 0.3 eV of the conduction edge, three of 13 from there to 0.7, and seven of nine at +1 within 0.6, but none of 13 deeper forms. With electrons kept at the defect, 39 levels moved by 0.05 eV (root mean square; 4% of that gap), and 81 formation energies by 0.06, but 20 others, in which more than five atoms move over 0.5 Å, by 0.18 (15%). Those tests were made before the hydroxyl was searched at −1. With about twice the starts its energy stayed within 0.05 eV at 17 of 24 sites, fell at six, by up to 0.3 eV (about 25% of r²SCAN's gap), and rose at one, by 0.4. A site then also starts from the whole cell's other minima, which lowered about one in eight, by a median of 0.3 eV and up to 1.2. Others may be missed by as much. In cells eight times as large, 20 forms with two electrons trapped beside one H were relaxed again too. Five of the nine whose filled level lay over r²SCAN's conduction edge or within 0.3 eV of it gave them to the band, but none of 11 deeper ones. With their electrons kept, their levels moved by 0.05 eV (root mean square; 3% of r²SCAN's gap). With the hydroxyl, 13 r²SCAN levels differed in VASP by 0.02 eV (2% of the gap), and 11 lay on average 0.57 eV over the RPA's, HSE06's 0.36 over, DD-PBE0's 0.04 under and HISS's 0.06 over (19, 12, 1 and 2% of G₀W₀'s gap). The correction for images puts its whole charge at the H, which by a model of two point charges lowers its level by about 0.02 eV.", "lab_check": "Nothing that this method gives for defects in this film has been checked against measurements. Against six measured amorphous oxides with Sn or Mg, HSE06's gaps were on average 31% too narrow, and HISS's and DD-PBE0's 12 and 15% off (root mean squares). What follows is of the same method in oxides of In, Ga and Zn alone. We found no measured thermodynamic level or formation energy of this defect in an amorphous film, so those and their trends with composition are unchecked. r²SCAN and HSE06 make H a shallow donor in crystalline ZnO, In₂O₃ and β-Ga₂O₃, as H or muonium is observed to be, while DD-PBE0 and HISS put its (+1/−1) level 0.3 eV under β-Ga₂O₃'s conduction edge. In dense amorphous InGaZnO₄ each method makes the lowest H⁺ stabler than the lowest H⁻ up to the conduction edge, in all eight cells, and in HSE06 no neutral atom was stable at any of 58 sites, as measured carriers and muons imply. A hydroxyl beside two trapped electrons, which was searched after that check, is stabler than the cell's lowest H⁺ at the edge in one of them in DD-PBE0 and HISS, and in none in r²SCAN or HSE06. With no bar set, H⁻'s filled level there (at the 50 or so sites where it stood out from the valence band) was on average 27% shallower in HSE06 than a measured state that grows with H but may be OH's, and 3 to 6% deeper in HISS and DD-PBE0. Five of hydrogen's harmonic wavenumbers in crystalline ZnO and In₂O₃ were 5.3% from measured ones in r²SCAN (root mean square, with the stretches' anharmonicity taken out), which just misses our bar of 5%. HSE06's gap of amorphous InGaZnO₄ is 21% under measured ones, and DD-PBE0's and HISS's are 8 to 9% over.", "cell": {"atoms": "In30 Hf10 Zn20 O85", "side_Å": 12.21, "film's_density_g/cm³": 7.16}, "site": "cell 5, site 60, an O that was chosen at random, apart from its cell's others", "cell's_gap_eV": {"r²SCAN": 1.5, "HSE06": 2.53, "DD-PBE0": 3.25, "HISS": 3.4, "HSE06, relaxed": 2.57}, "calculated_static_permittivity_in_the_correction": 17.2, "charges": [{"charge": "+1", "starting_structures": "62, of which 14 went to another place or bonding", "hydrogen_is": "a hydroxyl", "hydrogen": [{"nearest_O_Å": 0.98, "next_O_Å": 1.82, "between_those_O_Å": 2.76, "nearest_O's_metals": "Zn at 2.12 Å (5 O), Hf at 2.20 Å (7 O), Zn at 2.31 Å (6 O)", "Bader_charge_e": 0.59}], "from_the_chosen_site_Å": 1.83, "film's_change": {"furthest_move": "O by 0.89 Å", "move_over_0.5_Å": "3 O and 1 Zn", "bonds_broken": "3 In–O and 5 Zn–O", "bonds_made": "4 In–O, 1 Hf–O and 2 Zn–O"}, "atoms_within_3.5_Å_xyz": "H 0.00 0.00 0.00; O 0.08 0.93 -0.31; O 0.53 -1.65 0.57; Zn -1.72 0.18 1.63; O 0.02 0.54 2.46; O -2.53 -0.27 -0.14; In 0.66 -2.07 -1.46; Hf 0.69 2.25 1.35; Zn 0.04 0.74 -2.61; O 1.76 -0.23 -2.18; Zn -1.42 2.24 -1.02; O 2.43 0.92 1.39; In 2.79 0.93 -0.72; In 1.86 -0.94 2.21; O -0.80 -1.36 -2.82; O -1.94 1.01 -2.59; O 1.76 2.94 -0.48; O -0.84 3.33 0.46", "H's_wavenumbers_cm⁻¹": [3394, 1079, 806], "formation_energy_eV": {"r²SCAN": -0.47, "HSE06": -0.26, "DD-PBE0": 0.05, "HISS": 0.11, "HSE06, relaxed": -0.25}, "of_which_the_images'_correction_in_r²SCAN_eV": 0.07, "to_add_for_a_free_energy_eV": {"for its H, against 0.05 bar of H₂": {"100 °C": 0.44}}}, {"charge": "0", "searched_without": "any start from the hydroxyl beside trapped electrons, which with one electron may be a form too, and the lowest", "starting_structures": "2, of which 1 trapped their charge elsewhere in the film and 1 gave electrons to the conduction band", "no_form": "r²SCAN found none here, and the hybrids weren't tried."}, {"charge": "−1", "searched_as": "H⁻ on metal", "starting_structures": "45, of which 7 went to another place or bonding and 10 gave electrons to the conduction band", "hydrogen_is": "H on metal", "hydrogen": [{"nearest_O_Å": 2.632, "its_metals": "In at 1.86 Å (5 O), In at 1.96 Å (5 O)", "Bader_charge_e": -0.47}], "from_the_chosen_site_Å": 2.56, "film's_change": {"furthest_move": "O by 2.00 Å", "move_over_0.5_Å": "2 O and 1 Zn", "bonds_broken": "2 In–O, 1 Hf–O and 2 Zn–O", "bonds_made": "1 In–O and 1 Zn–O"}, "atoms_within_3.5_Å_xyz": "H 0.00 0.00 0.00; In -1.12 1.24 0.82; In -0.17 -1.85 -0.61; O 1.95 -1.67 -0.57; O -2.58 0.61 -0.77; O 0.22 -2.03 1.88; O 1.72 1.77 -1.37; O -0.45 -1.11 -2.56; O -2.14 -0.29 1.94; O 0.04 1.36 2.61; Hf 3.01 0.07 -0.49; O 2.57 1.08 1.24; O -0.34 3.11 -0.03; In 1.26 -0.33 2.86; O -2.07 -2.48 0.14; In -2.16 0.16 -2.72", "H's_wavenumbers_cm⁻¹": [1536, 830, 661], "highest_filled_Kohn–Sham_level_with_over_8%_on_H,_where_near_or_over_the_valence_edge_eV": {"r²SCAN": -1.67, "HSE06": -2.57, "DD-PBE0": -3.28, "HISS": -3.4, "HSE06, relaxed": -2.61}, "formation_energy_eV": {"r²SCAN": 0.97, "HSE06": 0.72, "DD-PBE0": 0.39, "HISS": 0.21, "HSE06, relaxed": 0.68}, "of_which_the_images'_correction_in_r²SCAN_eV": 0.09, "to_add_for_a_free_energy_eV": {"for its H, against 0.05 bar of H₂": {"100 °C": 0.3}}}, {"charge": "−1", "searched_as": "a hydroxyl beside two trapped electrons", "starting_structures": "98, of which 43 gave electrons to the conduction band, 15 went to another place or bonding and 6 trapped their charge elsewhere in the film. The structure given was relaxed from a minimum of another search in this cell", "hydrogen_is": "a hydroxyl", "hydrogen": [{"nearest_O_Å": 0.998, "next_O_Å": 1.7, "between_those_O_Å": 2.57, "nearest_O's_metals": "In at 2.16 Å (5 O), Hf at 2.39 Å (7 O), In at 2.48 Å (6 O)", "Bader_charge_e": 0.6}], "trapped_electrons": {"of_the_highest_filled_level": "In with 5 O has 18% (and gains 0.56 e), Zn with 3 O has 17% (and gains 0.39 e)", "closest_of_those_metals": "In–Zn at 2.54 Å, against 2.84 in the perfect film"}, "from_the_chosen_site_Å": 3.15, "film's_change": {"furthest_move": "O by 1.61 Å", "move_over_0.5_Å": "3 O and 1 In", "bonds_broken": "2 In–O and 3 Zn–O", "bonds_made": "2 In–O and 2 Zn–O"}, "atoms_within_3.5_Å_xyz": "H 0.00 0.00 0.00; O -0.11 -0.68 0.72; O 0.90 1.36 -0.47; Hf 2.27 -0.48 0.60; In -1.86 0.81 1.67; O 2.01 -1.08 -1.39; In -1.07 -2.50 0.07; O -1.23 -1.70 -1.85; O -1.09 2.63 0.85; O 2.01 0.82 2.13; In -0.66 2.73 -1.23; Zn 0.55 -1.58 -2.72; In 1.25 2.68 1.20; O -3.20 0.10 0.08; In 2.33 1.37 -2.07; O -1.89 1.46 -2.45", "H's_wavenumbers_cm⁻¹": [3094, 1162, 858], "trapped_electrons'_Kohn–Sham_level_eV": {"r²SCAN": -0.3, "HSE06": -0.82, "DD-PBE0": -1.49, "HISS": -1.26, "HSE06, relaxed": -0.94}, "formation_energy_eV": {"r²SCAN": 0.68, "HSE06": 0.43, "DD-PBE0": 0.12, "HISS": 0.15, "HSE06, relaxed": 0.39}, "of_which_the_images'_correction_in_r²SCAN_eV": 0.05, "to_add_for_a_free_energy_eV": {"for its H, against 0.05 bar of H₂": {"100 °C": 0.43}}, "relaxed_at_+1,_in_r²SCAN_at_the_lower_cutoff": {"over_the_form_given_at_+1_eV": 0.1, "film's_furthest_atom_from_its_first_place_Å": 0.31}}], "level_(+1/−1)_from_the_conduction_edge_eV": {"r²SCAN": 0.58, "HSE06": 0.34, "DD-PBE0": 0.03, "HISS": 0.02, "HSE06, relaxed": 0.32}, "that_level_with_each_form_at_−1_eV": {"searched as H⁻ on metal": {"r²SCAN": 0.72, "HSE06": 0.49, "DD-PBE0": 0.17, "HISS": 0.05, "HSE06, relaxed": 0.47}, "searched as a hydroxyl beside two trapped electrons": {"r²SCAN": 0.58, "HSE06": 0.34, "DD-PBE0": 0.03, "HISS": 0.02, "HSE06, relaxed": 0.32}}, "stable_charge_at_the_conduction_edge,_before_any_hop": {"r²SCAN": "+1", "HSE06": "+1", "DD-PBE0": "+1", "HISS": "+1", "HSE06, relaxed": "+1"}, "those_methods_agree_on_it": true, "repeats": [{"method": "r²SCAN in VASP 6.6.1, with its usual PAW potentials (In_d, Hf_pv, Zn, O and H), at 600 eV and at the same k-point and structures. Where a filled level lies within 0.5 eV of the conduction edge, the lower of a singlet and a triplet is taken. A charged cell's PBEsol start warns of BRMIX, as it begins from neutral atoms. The gases, the alignment, the gap and the edge are VASP's own, the last two from a run at Γ alone.", "cell's_gap_eV": 1.48, "formation_energy_by_charge,_with_the_first_form_at_−1_eV": {"+1": -0.48, "−1": 0.95}, "level_(+1/−1)_with_the_first_form_at_−1,_from_the_conduction_edge_eV": 0.72}], "notes": ["At charge +1, the film doesn't go back once the defect is undone, but in r²SCAN stays 0.14 eV over where it began.", "In the second form at −1, in r²SCAN, the highest filled level lies over the conduction edge or within 0.3 eV of it, so in a larger cell the band may take its electrons."], "note_on_the_runs": "A run of rough relaxations has up to four, with the time of all and the steps of the longest.", "run_times": ["rough r²SCAN relaxations of a search, in our DFT code, 62 runs (145 to 146 atoms): 74 to 2,686 s each on 4 vCPUs (AMD EPYC, Intel Xeon).", "relaxations with a learned potential, and not DFT, 2 runs (146 atoms): 6 to 7 s each on one shared H100.", "r²SCAN relaxation and single point, in our DFT code, 5 runs (145 to 146 atoms): 227 to 773 s each on 8 vCPUs (AMD EPYC, Intel Xeon).", "single points in HSE06, DD-PBE0, HISS, with the search for lower states, in our DFT code, 4 runs (145 to 146 atoms): 45 to 64 s each on one H100.", "HSE06 relaxation and single point, in our DFT code, 4 runs (145 to 146 atoms): 22 to 24 s each on one H100.", "r²SCAN force constants by finite differences, in our DFT code, 3 runs (146 atoms): 151 to 424 s each on 8 vCPUs (AMD EPYC, Intel Xeon).", "the molecule H₂ in each method, in our DFT code (2 atoms): 128 s on 8 vCPUs (AMD EPYC).", "single points in r²SCAN, HSE06, DD-PBE0, HISS, with the search for lower states, in our DFT code (145 atoms): 112 s on one H100.", "single points in HSE06, with the search for lower states, in our DFT code (145 atoms): 43 s on one H100."]}